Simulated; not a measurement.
{"formula": "SiB6", "space_group": "Pm-3m", "property": "relaxed structure and ground state", "method": {"name": "optB86b-vdW", "program": "VASP 6.6.1", "in_general": "The crystal is relaxed with density functional theory in VASP, a plane-wave PAW code, using optB86b-vdW, a nonlocal van der Waals functional, with spin. DFT starts from a learned potential's guess (PET-MAD or PET-OMat) where that lies near the starting structure, and from the starting structure too where the guess goes far. A few collinear magnetic orders are tried wherever a moment survives, and the relaxation keeps the starting symmetry unless such an order lowers it. All this is at 0 K, for perfectly ordered crystals, without zero-point energy, spin–orbit coupling or a Hubbard U. VASP gives the energies, forces and stresses, and our own optimiser moves the atoms and the cell, with the stress corrected for the finite cutoff."}, "caution": "Some of these results are doubtful; see the notes after them.", "structure": {"cell": {"a": 4.134}, "sites": [["Si", "1a", 0, 0, 0], ["B", "6f", 0.1997, 0.5, 0.5]], "relaxed_in": "optB86b-vdW", "starting_structure": "a calculated one from the Materials Project", "before_relaxation": {"space_group": "Pm-3m", "cell": {"a": 4.134}, "sites": [["Si", "1a", 0, 0, 0], ["B", "6f", 0.2, 0.5, 0.5]]}}, "values": {"volume_Å3_per_atom": 10.1, "density_g_per_cm3": 2.18, "formation_energy_eV_per_atom": 0.448, "band_gap_eV": 0.0, "magnetic_order": "none"}, "notes_on_the_results": {"notes": ["Relaxed SiB₆: space group Pm-3m, 7 atoms in the primitive cell, 10.10 Å³ per atom, 2.18 g/cm³", "Neighbours: Si has 24 B at 3.04 Å. B has 5 B (1 at 1.65 and 4 at 1.76 Å).", "Formation energy: 0.448 eV per atom, from Si (space group Fd-3m) and α-rhombohedral B (space group R-3m).", "Magnetism: no moments survive from a start with parallel spins.", "Band gap (optB86b-vdW): none, or under 0.05 eV, as the valence and conduction bands touch or nearly do. They are at most 0.03 eV apart, and the search goes no further. The density of states at the Fermi level, averaged over about 0.1 eV, is 0.02 per eV per atom."], "on_the_method": {"caveats": ["This cubic structure comes from an early report, and calculations find it mechanically unstable. Real SiB₆ is a far larger, disordered orthorhombic crystal."]}}, "run_times": {"this_calculation": ["The learned potential PET-MAD, first guess at the structure, which DFT may not use (7 atoms): 17 s on 4 vCPUs (AMD EPYC).", "VASP, optB86b-vdW single point (7 atoms, 5×5×5 k-mesh, spin-polarised, light settings): 15 s on 16 vCPUs (Intel Xeon).", "The learned potential PET-OMat, finite-difference Hessian to precondition DFT's relaxation, 3 runs (7 atoms): 9 to 13 s each on 4 vCPUs (AMD EPYC), summing to 33 s.", "VASP, optB86b-vdW relaxation, 3 runs (7 atoms, 3 steps): from 21 s (128 k-points) to 45 s (686 k-points) on 16 vCPUs (AMD EPYC), summing to 1.7 min.", "VASP, optB86b-vdW single point with band energies (7 atoms, 686 k-points, bands at 302 k-points): 48 s on 16 vCPUs (AMD EPYC).", "Together these used 47 vCPU-minutes."]}}